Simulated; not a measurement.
{"material": "amorphous SiO₂/largely crystalline HfO₂ with an oxide layer of 50% Ce and 50% Ge", "family": "dipole layers between amorphous silica and largely crystalline hafnia", "design": {"dopant": "Ge", "codopant": "Ce", "share": 50}, "added_cations_1e14_per_cm2": {"Ce": 3.63, "Ge": 3.63}, "method": "Learned potentials made this structure. NEP89 quenched the two films, and PET-MAD relaxed them, and then, with every mass set to 25 u, melted the middle of the stack at 5000 K, held it at 3200 K for 4.5 ps, cooled it to 1400 K in 9 ps and then to 100 K, and relaxed it. r²SCAN at 500 eV (PAW, Γ point, dipole correction) then relaxed it for up to 12 steps, towards 0.12 eV/Å. Atoms tagged 0 stayed where the potentials put them, and those tagged 2 moved as one body. The undoped stacks' and crystalline oxides' values were calculated beforehand in the DFT code, with the same PAW files. A threshold shift is the vacuum step of a blank, which is the same stack with a layer of HfO₂, less this stack's.", "check_against_measurements": "This method missed its check: for six elements, differences between mean shifts were 0.32 V off, where 0.25 was allowed and predicting no change gives 0.44. That supports a large change's direction, and not its size. The other quantities are unchecked. No measured shift was compared for Ce. No measured shift was compared for Ge.", "limits": "There is no silicon channel, gate metal or fixed charge, and the layer was put at the interface by hand. The potentials have no explicit long-range electrostatics. PET-MAD's energies favour large dipoles more than r²SCAN's do, so it probably exaggerates differences between layers. The slab's free faces can set its gap. The melt's height is fixed by an assumed volume for each oxide, which the added thickness mostly repeats.", "note": "This is one small glass. Its step scatters from glass to glass by 0.6 to 1.2 V, depending on the layer, so only the mean of many is a prediction. A state's shares are as the DFT code divides it among the atoms, and another division would give other shares.", "zero_of_the_shifts": "The blank only adds HfO₂ to HfO₂, which should shift nothing, yet its vacuum step lies 0.26 ± 0.05 V from that of the stack with no layer, for an unknown cause. So the zero of these shifts is unsure by about that much, and those from the blank were mostly more negative than the measured ones.", "threshold_shift_of_all_cells_V": {"mean": -0.392, "standard_error": 0.061, "cells": 122, "mean_from_the_stack_with_no_layer": -0.126}, "r2SCAN": {"vacuum_step_hafnia_less_silica_eV": -0.886, "slab_gap_eV": 1.169, "highest_filled_state_shares": {"O": 0.96, "Si": 0.0, "Hf": 0.04, "Ce": 0.0, "Ge": 0.0}, "lowest_empty_state_shares": {"O": 0.04, "Si": 0.0, "Hf": 0.0, "Ce": 0.96, "Ge": 0.0}, "threshold_shift_V": -0.976, "largest_force_left_eV_per_angstrom": 0.099, "dopants": {"Ce": {"effective_coordination_number": 5.03, "oxygen_bond_angstrom": 2.225, "share_of_its_oxygens_on_Si": 0.24, "share_of_its_oxygens_on_Hf": 0.71}, "Ge": {"effective_coordination_number": 3.98, "oxygen_bond_angstrom": 1.762, "share_of_its_oxygens_on_Si": 0.38, "share_of_its_oxygens_on_Hf": 0.62}}, "Si_O_Si_bridges": 42, "oxygens_on_one_Si": 12, "O_O_bonds": 0}, "structure_from_the_learned_potentials": {"cell_angstrom": [10.5, 10.5, 29.0], "elements": "O O O O Si O Si O O O O O Si O O Si Si Si O Si Si O O O Si O Si O O Si O O O Si O O O O O Si Si O O Si O O O O O Si Si O O O O O O Si Si O Si O O O Si Si O O Si O O Si O Hf Hf O O O O O O O O O O O O Hf O O Hf Hf O O O Hf Hf O O Hf O Hf Hf O Hf Hf Hf Hf O O Hf O Hf O O O O O O O O O O Hf O O O O Hf Hf Hf Hf O O O O Hf O Hf O O Hf O O Ce Ce O O O Ce O O Ge Ce O O O O O O Ge Ge O O O Ge O O", "tags": "010011110010000101000110111100010010000011101100100010111111000110101101212112222211122112221222111211121121112222121111211121222112122222212111111111111111111111111111", "positions_angstrom": [[7.958, 3.794, 7.52], [6.192, 8.518, 9.859], [5.118, 6.359, 5.22], [9.864, 5.05, 5.969], [2.958, 9.576, 9.474], [1.059, 2.812, 9.8], [3.764, 5.006, 10.131], [8.084, 10.306, 12.482], [9.252, 0.925, 7.671], [0.346, 1.408, 5.538], [5.658, 6.238, 14.594], [6.62, 9.999, 7.534], [1.799, 3.466, 8.482], [5.679, 4.941, 7.308], [5.818, 0.955, 5.361], [1.04, 6.42, 11.206], [1.825, 1.175, 6.216], [7.01, 0.546, 11.513], [1.164, 7.209, 6.427], [4.845, 2.131, 5.911], [5.746, 4.946, 5.676], [6.411, 3.642, 9.616], [5.549, 10.387, 11.916], [1.703, 10.051, 6.221], [0.961, 1.296, 10.454], [4.018, 6.624, 12.463], [6.422, 7.013, 10.366], [6.612, 2.146, 11.723], [5.318, 7.782, 7.549], [0.31, 5.913, 7.001], [3.46, 8.271, 5.875], [2.252, 0.41, 10.019], [8.858, 8.914, 8.7], [5.643, 9.071, 8.483], [3.29, 8.522, 10.649], [2.117, 8.838, 8.3], [7.311, 4.863, 5.211], [4.976, 3.59, 5.159], [1.847, 2.175, 7.504], [2.095, 8.552, 6.701], [9.234, 7.407, 9.258], [1.613, 7.481, 12.32], [7.582, 0.443, 9.954], [9.296, 1.217, 6.042], [6.447, 4.663, 12.26], [3.299, 4.037, 8.891], [4.357, 10.012, 8.801], [9.771, 6.56, 8.026], [7.879, 6.622, 9.765], [6.4, 3.652, 7.992], [5.002, 7.804, 5.949], [8.697, 2.614, 5.466], [10.44, 7.307, 10.361], [8.28, 0.032, 5.492], [9.684, 6.432, 14.218], [3.586, 1.373, 12.932], [2.379, 5.839, 10.423], [8.906, 0.053, 9.039], [4.503, 0.029, 13.162], [1.524, 3.313, 13.934], [6.719, 10.214, 5.896], [3.318, 1.574, 5.638], [5.481, 2.404, 7.422], [0.894, 1.374, 12.076], [1.24, 9.875, 15.619], [8.514, 4.124, 6.023], [10.167, 0.452, 9.983], [6.064, 8.851, 5.272], [5.946, 3.517, 11.184], [6.646, 7.258, 11.993], [1.253, 4.799, 7.733], [3.152, 7.978, 12.173], [6.19, 2.459, 22.017], [0.122, 9.269, 18.864], [7.654, 2.456, 23.41], [3.554, 9.193, 13.144], [0.418, 2.595, 17.647], [0.936, 5.959, 22.02], [0.937, 9.464, 22.017], [0.939, 2.462, 22.026], [8.912, 9.472, 21.819], [3.701, 7.713, 23.776], [5.731, 3.487, 14.779], [2.365, 8.802, 15.996], [2.151, 8.865, 19.015], [6.507, 4.205, 23.839], [3.664, 9.473, 21.82], [2.423, 7.374, 17.415], [3.778, 0.851, 18.1], [3.699, 4.211, 23.786], [5.077, 7.707, 22.31], [7.659, 5.956, 23.408], [5.18, 0.13, 14.632], [1.262, 7.712, 23.829], [8.915, 2.46, 21.827], [5.071, 0.709, 22.309], [4.323, 2.337, 19.47], [0.47, 10.329, 17.016], [7.245, 7.328, 19.048], [10.321, 0.712, 22.312], [4.977, 0.612, 20.248], [8.73, 6.255, 19.73], [4.027, 9.492, 19.39], [6.512, 7.707, 23.835], [5.524, 6.11, 19.446], [9.589, 6.312, 16.285], [7.659, 9.461, 23.406], [2.416, 5.045, 19.949], [0.117, 9.308, 14.567], [8.597, 2.461, 18.729], [2.409, 5.959, 23.406], [6.186, 9.458, 22.02], [2.408, 2.46, 23.414], [8.947, 4.211, 23.783], [0.063, 0.81, 19.887], [1.255, 0.709, 23.838], [8.068, 10.07, 15.421], [4.599, 4.342, 20.214], [5.018, 7.902, 20.266], [0.298, 7.648, 17.352], [8.946, 0.709, 23.784], [10.159, 7.688, 20.115], [7.201, 4.828, 19.722], [4.751, 5.001, 15.896], [6.504, 0.709, 23.835], [8.782, 3.425, 13.726], [3.697, 0.712, 23.782], [1.258, 4.213, 23.841], [10.324, 7.712, 22.307], [7.467, 3.935, 17.902], [10.419, 4.576, 13.72], [10.323, 4.209, 22.315], [1.419, 5.498, 18.25], [8.914, 5.962, 21.823], [8.951, 7.713, 23.776], [3.666, 5.957, 21.823], [2.408, 9.464, 23.404], [3.664, 2.464, 21.828], [5.071, 4.206, 22.314], [1.817, 0.751, 14.928], [6.188, 5.955, 22.024], [1.754, 3.951, 16.992], [8.736, 9.542, 18.204], [3.008, 5.881, 16.164], [8.744, 8.766, 13.901], [6.758, 8.636, 17.151], [3.568, 3.318, 16.299], [4.548, 8.44, 17.73], [4.33, 3.865, 11.183], [8.837, 0.791, 16.969], [8.056, 7.573, 15.88], [7.936, 4.825, 16.002], [7.486, 3.57, 14.849], [5.026, 1.452, 16.339], [6.453, 0.174, 17.415], [0.311, 5.177, 11.891], [5.787, 5.466, 17.514], [9.11, 5.332, 18.05], [7.512, 2.358, 16.177], [3.529, 6.316, 18.95], [10.292, 2.5, 19.319], [1.947, 1.714, 13.446], [0.12, 4.057, 20.174], [5.717, 2.824, 18.148], [2.585, 3.319, 18.997], [5.647, 6.123, 12.891], [0.373, 4.782, 15.757], [5.106, 6.053, 10.017]]}, "structure_after_r2SCAN": {"cell_angstrom": [10.5, 10.5, 29.0], "elements": "O O O O Si O Si O O O O O Si O O Si Si Si O Si Si O O O Si O Si O O Si O O O Si O O O O O Si Si O O Si O O O O O Si Si O O O O O O Si Si O Si O O O Si Si O O Si O O Si O Hf Hf O O O O O O O O O O O O Hf O O Hf Hf O O O Hf Hf O O Hf O Hf Hf O Hf Hf Hf Hf O O Hf O Hf O O O O O O O O O O Hf O O O O Hf Hf Hf Hf O O O O Hf O Hf O O Hf O O Ce Ce O O O Ce O O Ge Ce O O O O O O Ge Ge O O O Ge O O", "tags": "010011110010000101000110111100010010000011101100100010111111000110101101212112222211122112221222111211121121112222121111211121222112122222212111111111111111111111111111", "positions_angstrom": [[7.958, 3.794, 7.52], [6.217, 8.532, 9.849], [5.118, 6.359, 5.22], [9.864, 5.05, 5.969], [2.956, 9.583, 9.463], [1.05, 2.807, 9.79], [3.763, 5.032, 10.104], [8.061, 10.335, 12.392], [9.252, 0.925, 7.671], [0.346, 1.408, 5.538], [5.634, 6.296, 14.546], [6.62, 9.999, 7.534], [1.799, 3.466, 8.482], [5.679, 4.941, 7.308], [5.818, 0.955, 5.361], [1.043, 6.443, 11.156], [1.825, 1.175, 6.216], [6.98, 0.576, 11.444], [1.164, 7.209, 6.427], [4.845, 2.131, 5.911], [5.746, 4.946, 5.676], [6.404, 3.656, 9.61], [5.522, 10.4, 11.81], [1.703, 10.051, 6.221], [0.948, 1.288, 10.433], [4.009, 6.642, 12.426], [6.43, 7.019, 10.336], [6.586, 2.164, 11.712], [5.318, 7.782, 7.549], [0.31, 5.913, 7.001], [3.46, 8.271, 5.875], [2.244, 0.419, 9.989], [8.858, 8.914, 8.7], [5.643, 9.071, 8.483], [3.28, 8.525, 10.627], [2.117, 8.838, 8.3], [7.311, 4.863, 5.211], [4.976, 3.59, 5.159], [1.847, 2.175, 7.504], [2.095, 8.552, 6.701], [9.234, 7.414, 9.248], [1.606, 7.475, 12.299], [7.561, 0.483, 9.897], [9.296, 1.217, 6.042], [6.446, 4.687, 12.243], [3.301, 4.036, 8.883], [4.357, 10.012, 8.801], [9.771, 6.56, 8.026], [7.888, 6.62, 9.75], [6.4, 3.652, 7.992], [5.002, 7.804, 5.949], [8.697, 2.614, 5.466], [10.443, 7.36, 10.346], [8.28, 0.032, 5.492], [9.709, 6.477, 14.08], [3.596, 1.404, 12.861], [2.384, 5.876, 10.37], [8.898, 0.054, 9.026], [4.496, 0.047, 13.069], [1.53, 3.361, 13.812], [6.719, 10.214, 5.896], [3.318, 1.574, 5.638], [5.481, 2.404, 7.422], [0.889, 1.341, 12.054], [1.256, 9.939, 15.538], [8.514, 4.124, 6.023], [10.153, 0.44, 9.98], [6.064, 8.851, 5.272], [5.931, 3.54, 11.172], [6.648, 7.272, 11.958], [1.253, 4.799, 7.733], [3.138, 7.992, 12.148], [6.129, 2.506, 21.859], [0.085, 9.324, 18.765], [7.594, 2.504, 23.252], [3.531, 9.225, 13.098], [0.353, 2.634, 17.527], [0.876, 6.006, 21.862], [0.876, 9.511, 21.859], [0.879, 2.51, 21.869], [8.852, 9.52, 21.662], [3.64, 7.76, 23.618], [5.672, 3.512, 14.684], [2.382, 8.866, 15.913], [2.12, 8.899, 18.888], [6.446, 4.252, 23.681], [3.603, 9.521, 21.663], [2.355, 7.41, 17.306], [3.727, 0.927, 17.944], [3.638, 4.258, 23.629], [5.016, 7.755, 22.153], [7.599, 6.003, 23.251], [5.219, 0.145, 14.513], [1.201, 7.759, 23.671], [8.854, 2.507, 21.67], [5.01, 0.757, 22.151], [4.281, 2.399, 19.32], [0.463, 10.372, 16.923], [7.255, 7.349, 18.894], [10.26, 0.759, 22.154], [4.921, 0.665, 20.09], [8.736, 6.24, 19.573], [3.992, 9.526, 19.286], [6.452, 7.754, 23.677], [5.517, 6.16, 19.3], [9.558, 6.348, 16.142], [7.599, 9.508, 23.248], [2.407, 5.12, 19.828], [0.171, 9.392, 14.445], [8.52, 2.49, 18.576], [2.348, 6.006, 23.248], [6.126, 9.506, 21.863], [2.347, 2.508, 23.256], [8.886, 4.258, 23.625], [-0.003, 0.859, 19.743], [1.195, 0.756, 23.68], [8.131, 10.158, 15.282], [4.569, 4.396, 20.055], [4.995, 7.949, 20.118], [0.261, 7.684, 17.21], [8.886, 0.756, 23.626], [10.12, 7.714, 19.96], [7.176, 4.859, 19.565], [4.673, 5.029, 15.784], [6.443, 0.757, 23.677], [8.76, 3.459, 13.596], [3.637, 0.759, 23.625], [1.198, 4.26, 23.683], [10.264, 7.759, 22.149], [7.412, 3.989, 17.725], [10.402, 4.596, 13.611], [10.262, 4.256, 22.157], [1.368, 5.56, 18.153], [8.853, 6.009, 21.665], [8.891, 7.76, 23.618], [3.606, 6.004, 21.665], [2.348, 9.511, 23.246], [3.604, 2.511, 21.671], [5.011, 4.253, 22.156], [1.863, 0.83, 14.891], [6.127, 6.002, 21.866], [1.702, 3.996, 16.903], [8.709, 9.599, 18.079], [2.945, 5.924, 16.053], [8.785, 8.807, 13.794], [6.775, 8.712, 17.068], [3.503, 3.352, 16.194], [4.616, 8.525, 17.628], [4.32, 3.907, 11.178], [8.844, 0.878, 16.839], [8.079, 7.659, 15.727], [7.873, 4.912, 15.815], [7.436, 3.63, 14.69], [4.959, 1.481, 16.206], [6.468, 0.26, 17.247], [0.3, 5.179, 11.779], [5.734, 5.481, 17.381], [9.078, 5.334, 17.878], [7.524, 2.44, 16.035], [3.514, 6.376, 18.808], [10.203, 2.554, 19.193], [1.961, 1.752, 13.382], [0.006, 4.119, 20.022], [5.668, 2.864, 17.983], [2.533, 3.386, 18.875], [5.637, 6.154, 12.85], [0.316, 4.79, 15.645], [5.11, 6.07, 9.988]]}, "run_times": ["melt and quench of 2 cells with the learned potential PET-MAD, 64 runs (168 atoms): 2,917 to 5,629 s each on 4 vCPUs (AMD EPYC, Intel Xeon).", "r²SCAN relaxation, 128 runs (168 atoms): 474 to 12,619 s each on 16 vCPUs (AMD EPYC, Intel Xeon).", "HSE06 single point, 4 runs (168 atoms): 518 to 1,249 s each on 16 vCPUs (AMD EPYC, Intel Xeon)."]}